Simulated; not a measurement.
{"formula": "MgPtTeO6", "space_group": "P4_2nm", "property": "electric field gradients and quadrupole couplings", "method": {"name": "r²SCAN", "program": "dft", "known_error": "In our tests on 74 crystals, 83 quadrupole couplings of various elements lay typically 10% from the measured ones, and within 25% four times in five, though small ones can be far off."}, "notes": ["The gradients are for atoms at rest. Vzz is the tensor's principal value of largest size. A coupling is the size of eQVzz/h, for the isotope's tabulated quadrupole moment Q (Stone, IAEA, INDC(NDS)-0833, 2021). A site's number counts its element's sites in the structure's order.", "Spin–orbit coupling is left out, which can move the gradients at and beside Pt and Te. In our tests it moved some heavy elements' by next to nothing, and Bi's in Bi₂Se₃ by over half."], "caution": "Some of these results are doubtful; see the notes after them.", "values": {"sites": {"Mg": {"Vzz_1e21_V_per_m2": 0.49, "asymmetry": 0.97, "Vzz_axis": "at right angles to c", "isotope": "25Mg", "quadrupole_coupling_size_MHz": 2.37, "highest_NQR_line_MHz": 0.631}, "Pt": {"Vzz_1e21_V_per_m2": null}, "Te": {"Vzz_1e21_V_per_m2": -2.74, "asymmetry": 0.6}, "O1": {"Vzz_1e21_V_per_m2": -14.8, "asymmetry": 0.8, "isotope": "17O", "quadrupole_coupling_size_MHz": 9.18, "highest_NQR_line_MHz": 2.51}, "O2": {"Vzz_1e21_V_per_m2": 15.2, "asymmetry": 0.89, "isotope": "17O", "quadrupole_coupling_size_MHz": 9.39, "highest_NQR_line_MHz": 2.53}, "O3": {"Vzz_1e21_V_per_m2": 14.8, "asymmetry": 0.81, "isotope": "17O", "quadrupole_coupling_size_MHz": 9.13, "highest_NQR_line_MHz": 2.49}}}, "structure": {"cell": {"a": 4.604, "c": 9.237}, "sites": [["Mg", "2a", 0, 0, 0], ["Pt", "2a", 0, 0, 0.3313], ["Te", "2a", 0, 0, 0.6673], ["O", "4c", 0.1887, 0.1887, 0.5034], ["O", "4c", 0.1921, 0.1921, 0.8272], ["O", "4c", 0.201, 0.201, 0.165]], "relaxed_in": "r²SCAN", "starting_structure": "a guess, made by putting other elements into another crystal's structure, and relaxing or resizing it with learned potentials"}, "ground_state": {"method": "r²SCAN", "program": "dft", "energy_above_hull_meV_per_atom": 0, "magnetic_order": "none"}, "notes_on_the_results": {"notes": ["In 10²¹ V/m², Vzz comes out as −4.36 (asymmetry 0.82) at Pt. That isn't given as a value, since it's what is left of large parts that cancel, on which our codes have disagreed.", "Where the asymmetry is near 1, Vzz's sign and axis say little.", "The remaining notes are on the crystal's structure and ground state.", "In our tests on compounds of Rh, Ir, Pd, Pt or Au with oxygen or a halogen, so narrow a gap in r²SCAN was typically 45 to 65% narrower than HSE06's, which may itself be too wide."]}, "run_times": {"this_property": ["r²SCAN single point with electric field gradients (18 atoms, 192 k-points): 24 s on 4 vCPUs (AMD EPYC)."]}}